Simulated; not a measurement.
{"formula": "Tl2CuAuSe4", "space_group": "I-4", "property": "orbital make-up of the electronic states", "method": {"name": "r²SCAN+rVV10, with Löwdin's projections of the states", "program": "our DFT code", "known_error": "In our tests on 61 crystals, our DFT code and VASP agreed within 0.05 eV on a centre and 1 point on a share nine times in ten, but another choice of orbitals often changes a share by 10 to 60% of itself, and typically moves a centre by 0.1 eV, or by 0.3 for an early metal's d and 0.7 for a metal's p."}, "notes": ["Our DFT code projects the states on free atoms' orbitals, made orthogonal by Löwdin's method, and our own script averages over energy, so counts and shares are approximate.", "A shell's centre is the mean energy of the middle 80% of its filled states, over all its element's atoms, and its marks are the means around their 10% and 90% points. Its count includes its share of the bonds, so a formally empty shell has one too.", "Energies are from the Fermi level, and states are counted down to −12 eV, or −17 for Tl 6s, Tl 6p and Se 4p. A shell may have gaps between its marks, so its centre is a mean and needn't be a level. Weight in a distant band can pull a mark far out, and the centre too.", "Densities of states are of both spins, and are converged to about 5%, except beside narrow peaks and in dips. Those at the Fermi level are averaged over about 0.1 eV, so beside a steep edge they take in its tail.", "The rest of the states lies in shells that aren't named, such as most elements' outer s, or in no orbital, as between the atoms. Most metals' empty p shells aren't projected on, so their neighbours' counts and shares take in part of that weight.", "These states are calculated without spin–orbit coupling, which would split Au 5d, Se 4p and Tl 6p.", "The remaining notes are on the crystal's structure and ground state.", "r²SCAN+rVV10 puts Cu's and Ag's filled d levels too high, so such a compound's gap is typically 0.6 to 1.1 eV too narrow, and can close."], "structure": {"cell": {"a": 5.951, "c": 12.099}, "sites": [["Tl", "2a", 0, 0, 0], ["Tl", "2c", 0, 0.5, 0.25], ["Cu", "2b", 0, 0, 0.5], ["Au", "2d", 0, 0.5, 0.75], ["Se", "8g", 0.2175, 0.2355, 0.6189]], "relaxed_in": "r²SCAN+rVV10", "starting_structure": "a calculated one from the Open Quantum Materials Database"}, "values": {"filled_shells": {"Tl 6s": {"electrons_per_atom": 1.3, "centre_eV": -6.75, "lower_mark_eV": -10.7, "upper_mark_eV": -2.9}, "Tl 6p": {"electrons_per_atom": 1.4, "centre_eV": null, "lower_mark_eV": null, "upper_mark_eV": -1.6}, "Cu 3d": {"electrons_per_atom": 9.7, "centre_eV": -2.36, "lower_mark_eV": -3.9, "upper_mark_eV": -1.1}, "Au 5d": {"electrons_per_atom": 9.7, "centre_eV": -3.69, "lower_mark_eV": -5.0, "upper_mark_eV": -1.5}, "Se 4p": {"electrons_per_atom": 4.5, "centre_eV": -3.54, "lower_mark_eV": -6.3, "upper_mark_eV": -1.0}}, "states_at_the_fermi_level_per_eV_per_atom": 0.043, "mean_states_per_eV_per_atom_in_ranges_from_the_fermi_level": {"−1.5 to 0 eV": 0.53, "−0.3 to 0 eV": 0.14, "0 to 0.3 eV": 0.066, "0 to 1.5 eV": 0.33}, "shares_at_the_fermi_level_percent": {"Se 4p": 59, "Cu 3d": 16, "Au 5d": 12, "Tl 6s": 6, "Tl 6p": 2, "the rest": 5}, "states_at_the_fermi_level_per_eV_per_atom_of_its_element": {"Tl 6s": 0.01, "Tl 6p": 0.004, "Cu 3d": 0.055, "Au 5d": 0.04, "Se 4p": 0.051}}, "ground_state": {"method": "r²SCAN+rVV10", "program": "our DFT code", "energy_above_hull_meV_per_atom": 88, "magnetic_order": "none"}, "notes_on_the_results": {"notes": ["Part of Tl 6p lies far down, among the s bands, which pull its lower mark down to −14.2 eV, and can pull its centre too, which comes out at −5.63 eV, so neither is given as a value.", "Within 1.5 eV of the Fermi level the density of states, per eV and atom and averaged over about 0.1 eV, is highest (1.02) at the lower end of that range. Within 1.5 eV of the Fermi level it is lowest (0.011) at the upper end of that range."]}, "run_times": {"this_property": ["Our DFT code, r²SCAN+rVV10 single point with density of states (8 atoms, 7×7×7 k-mesh, 12×12×12 k-mesh for the density of states): 84 s on 16 vCPUs (Intel Xeon)."]}}